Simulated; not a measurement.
{"formula": "SrPdIn4", "space_group": "Cmcm", "property": "vacancy", "of": {"defect": "In vacancy", "site": ["In", "4c", 0, 0.5697, 0.25], "charge": 0}, "method": {"name": "r²SCAN supercell, relaxed in a fixed cell", "program": "dft", "known_error": "In 25 pure metals the vacancy's energy was 0.3 eV from the measured one on average and up to 1.1 eV off; no alloy or metallic compound was checked, and of magnetic compounds only two oxides, whose O vacancies were 0.3 and 0.9 eV too high."}, "notes": ["It is in a supercell of 48 atoms that repeats every 11.0 Å.", "In the compound the chemical potential of In is at most its element's, and wherever it is lower, the vacancy costs less by as much.", "An element's sites are numbered in the order in which the structure lists them."], "values": {"formation_energy_with_its_atom_put_in_its_element_eV": 1.06, "the_same_with_no_atom_moved_eV": 1.16, "element_as": "tetragonal In (space group I4/mmm)", "change_of_net_moment_muB": 0.0}, "structure": {"cell": {"a": 4.583, "b": 17.196, "c": 7.516}, "sites": [["Sr", "4c", 0, 0.3766, 0.25], ["Pd", "4c", 0, 0.7251, 0.25], ["In", "4a", 0, 0, 0], ["In", "4c", 0, 0.5697, 0.25], ["In", "8f", 0, 0.1851, 0.0511]], "relaxed_in": "r²SCAN", "starting_structure": "a calculated one from the Materials Project"}, "ground_state": {"method": "r²SCAN", "program": "dft", "energy_above_hull_meV_per_atom": 2, "magnetic_order": "none"}, "notes_on_the_results": {"notes": ["Of the sites that DFT relaxed, the cheapest is In2.", "Relaxing moves the nearest atoms: 1 Pd by under 0.01 Å; 4 In by 0.04 Å outwards on average.", "A learned potential (PET-OMat) gave DFT its first guesses, and found no other low minimum by pushing the atoms around this vacancy. Also relaxed: In1, 0.09 eV higher (its largest move is In's 0.12 Å); In3, 0.37 eV higher (its largest move is In's 0.27 Å). Part of that comparison is only on the relaxation's coarser k-points."]}, "run_times": {"this_property": ["The learned potential PET-OMat, relaxations of a supercell with a vacancy (47 atoms, 3 defect positions): 52 s on 16 vCPUs (AMD EPYC).", "r²SCAN relaxation in a fixed cell (47 atoms, 18 k-points, 4 steps): 4.2 min on 4 vCPUs (AMD EPYC).", "r²SCAN relaxation in a fixed cell, 3 runs (18 k-points, 4 steps): from 39 s to 62 s (both of those: 47 atoms) on 16 vCPUs (AMD EPYC), summing to 2.5 min.", "r²SCAN single point, 10 runs: from 20 s (12 atoms, 72 k-points) to 7.3 min (47 atoms, 18 k-points, spin-polarised) on 4 vCPUs, summing to 31 min.", "r²SCAN single point (47 atoms, 18 k-points, spin-polarised): 1.7 min on 16 vCPUs (AMD EPYC).", "r²SCAN single point, 2 runs (47 atoms, 140 k-points): 7 to 8 s each on one H100 GPU.", "Together these used 3.7 vCPU-hours and 15 s of an H100.", "Its runs, timed or not, include those on the perfect crystal, but not any shared ones behind its element's energy."]}}